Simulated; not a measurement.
{"material": "amorphous Ge₁₈Te₅₈Se₂₄", "family": "selector and phase-change alloys", "design": {"base": "Te", "second": "Ge", "second_percent": 18, "third": "Se", "third_percent": 24, "fourth": null, "fourth_percent": 0}, "nominal_atomic_percent": {"Ge": 18.0, "Se": 24.0, "Te": 58.0}, "method": "One cell of this glass, which learned potentials quenched from the melt and DFT then relaxed. One cell's values scatter about the glass's. The melts were cooled under a load, which was chosen to bring six trial glasses near their measured densities. So fast a quench leaves more disorder than a real glass has, and the composition may really crystallise or unmix. The cells were relaxed in r²SCAN+rVV10 at one k-point, without spin, first by VASP and then more tightly by our DFT code, which moved this cell's atoms by up to 2.23 Å. The density, the neighbours, the spectrum and HSE06's levels are our DFT code's, of the cells as it left them. The moduli, the formation energy and any dielectric constant are VASP's, of the cells as VASP had left them. A cell counts as relaxed if no force is over 0.15 eV/Å. A learned potential proposes how the ions follow a strain or a field, and directions in which it slides are pinned. That can leave one cell's modulus a fifth too high. The moduli are Voigt's averages, an upper bound. Neighbours are counted within 0.4 Å of the sum of their covalent radii but not across four-membered rings, and their means are over the atoms. The mean bond length averages each kind of bond's median. The formation energy is from the elements' crystals and molecules, whose runs had their own cutoff and k-meshes, with no correction. The electrons' responses are plain r²SCAN's. The spectrum is our DFT code's, of independent electrons on a 2×2×2 mesh, with the empty bands raised by HSE06's shift. Tauc's line is fitted where α is 100,000 to 400,000 per cm. The index is at 1550 nm, from that spectrum alone. The index leaves out the defects' absorption, below the Tauc gap or under 0.25 eV in r²SCAN. From that cut up to the foot of the range of Tauc's fit, or to 0.2 eV above the cut if that is higher, ε₂ is capped by a curve of Tauc's form, (1 − cut/E)², which is scaled to meet the spectrum there, so that ε₂ falls to zero with no step. That shape is a choice. The cut, and the share of ε₂ that the cap keeps, are the whole glass's. A nearly gapless cell's index can be a fifth from the others'. In plain r²SCAN this cell's gap is 0.60 eV at Γ, but 0.47 eV on the spectrum's mesh, so a gap at Γ overstates its band gap.", "check_against_measurements": {"summary": "Against measurements on chalcogenide films and glasses, this method's mean error, and its root-mean-square error in a change, were: density 3% low and 4% (32 cases, and 1 with no value); Young's modulus 14% low and 20% (32 cases); index 7% high and 11% (18 cases); dielectric constant κ 4% high and 24% (8 cases, and 2 with no value); Tauc gap 22% low and 29% (27 cases). Over amorphous materials of all sorts, they were 1% high and 2% for 50 bond lengths, and 1% high and 13% for 53 coordination numbers. Between like materials the Tauc gap did no better than predicting no change. There were too few cases to judge dielectric constant κ. No formation energy or thermal conductivity was compared. The check didn't have the cap on the spectrum, or our DFT code's relaxation, spectra and levels, so the errors with those are untested.", "properties": {"density": {"bar": "met", "least_change_taken_as_resolved": "10%"}, "Young's modulus": {"bar": "missed, with an error in a change of 20%, against a bar of 13% and 44% for predicting no change", "least_change_taken_as_resolved": "22%"}, "refractive index": {"bar": "missed, with an error in a change of 11%, against a bar of 3.5% and 22% for predicting no change", "least_change_taken_as_resolved": "13%"}, "mean bond length": {"bar": "missed, with an error in a change of 2.7% among films, against a bar of 2% and 22% for predicting no change", "least_change_taken_as_resolved": "4%"}, "mean coordination number": {"bar": "missed, with an error in a change of 13% (15% among films), against a bar of 10% and 69% for predicting no change", "least_change_taken_as_resolved": "17%"}}, "failed": {"Tauc gap, between like materials": "an error in a change of 29%, against a bar of 9% and 24% for predicting no change"}}, "atoms_in_the_cell": {"Ge": 18, "Se": 24, "Te": 58}, "density_g_per_cm3": 5.075, "youngs_modulus_gpa": null, "mean_coordination": 2.44, "mean_bond_length_angstrom": 2.606, "formation_energy_ev_per_atom": 0.003, "refractive_index": 3.623, "tauc_gap_ev": 0.884, "bulk_modulus_gpa": null, "shear_modulus_gpa": null, "hse06_gap_between_levels_at_gamma_ev": 0.853, "failures": ["It gave no response to a field. As VASP had left it, its gap in r²SCAN is under 0.25 eV, which is too narrow for a finite field."], "structure_from_the_learned_potential": {"cubic_cell_side_angstrom": 15.004, "positions_angstrom": {"Ge": [[2.181, 2.514, 6.124], [5.853, 3.346, 6.352], [1.148, 0.996, 9.118], [3.058, 13.891, 6.744], [14.578, 2.95, 11.707], [9.114, 6.656, 9.872], [3.43, 6.752, 5.715], [10.406, 13.121, 8.414], [4.42, 9.546, 11.349], [12.46, 10.977, 7.772], [8.612, 0.173, 6.162], [13.878, 3.412, 14.627], [0.7, 12.472, 8.8], [7.352, 6.889, 6.663], [11.739, 1.517, 4.397], [14.965, 2.902, 3.138], [12.249, 4.899, 9.341], [7.034, 4.559, 12.063]], "Se": [[9.873, 1.652, 2.924], [14.465, 7.996, 3.359], [6.838, 6.433, 10.584], [12.736, 7.035, 10.288], [8.386, 13.031, 7.221], [12.86, 2.688, 10.117], [12.33, 13.251, 7.034], [9.171, 7.891, 7.853], [0.148, 1.964, 7.213], [11.691, 3.312, 0.597], [9.938, 4.444, 9.435], [12.833, 3.587, 4.058], [10.691, 11.005, 9.403], [0.792, 13.136, 6.552], [14.748, 14.325, 10.05], [14.384, 10.546, 9.106], [14.254, 4.969, 12.882], [1.697, 2.716, 10.702], [7.666, 4.583, 7.182], [14.35, 1.374, 13.505], [13.206, 5.179, 7.187], [0.341, 4.306, 1.226], [3.325, 0.19, 8.754], [1.653, 4.078, 4.42]], "Te": [[6.692, 10.198, 9.848], [7.983, 10.226, 12.313], [6.614, 11.85, 4.204], [3.313, 6.777, 13.375], [3.237, 0.56, 4.767], [10.246, 10.592, 4.126], [2.217, 9.548, 13.522], [10.436, 1.803, 13.966], [3.705, 3.964, 7.694], [7.543, 2.398, 10.747], [5.406, 1.016, 11.92], [7.611, 14.316, 0.515], [14.809, 0.468, 2.006], [5.134, 8.005, 7.426], [14.615, 10.428, 4.106], [1.968, 7.231, 2.31], [5.484, 12.122, 13.189], [3.034, 11.728, 9.885], [11.846, 6.715, 0.621], [12.246, 9.229, 5.892], [8.016, 7.486, 4.186], [13.857, 8.52, 0.473], [10.951, 14.445, 0.521], [12.065, 11.488, 2.055], [4.778, 3.585, 0.469], [1.291, 7.97, 6.864], [13.376, 14.483, 4.124], [5.034, 14.865, 1.383], [11.79, 13.11, 13.272], [8.176, 11.093, 2.01], [8.53, 14.546, 3.62], [14.461, 12.68, 0.408], [1.244, 11.198, 1.885], [13.306, 9.657, 12.885], [10.378, 0.112, 10.043], [10.535, 10.595, 14.69], [5.028, 10.1, 0.324], [8.036, 4.882, 3.357], [9.481, 8.242, 0.857], [3.451, 7.089, 10.525], [6.02, 8.329, 13.373], [6.439, 0.982, 7.269], [3.235, 13.672, 13.909], [0.424, 5.871, 8.351], [1.437, 12.173, 12.307], [7.804, 2.52, 0.001], [10.66, 7.726, 11.662], [9.006, 13.618, 11.887], [4.5, 3.976, 12.722], [3.496, 8.834, 3.892], [4.653, 6.272, 1.318], [8.395, 5.165, 14.142], [4.448, 11.766, 7.029], [10.723, 1.609, 6.81], [6.333, 13.654, 10.662], [0.475, 8.366, 11.694], [4.298, 12.503, 2.773], [5.44, 4.141, 3.842]]}}, "structure_relaxed_by_dft": {"cubic_cell_side_angstrom": 15.138, "positions_angstrom": {"Ge": [[2.259, 2.173, 6.286], [5.808, 3.334, 6.421], [1.135, 0.604, 9.2], [2.958, 13.601, 6.914], [14.904, 2.745, 11.781], [9.005, 6.599, 9.996], [3.038, 8.194, 5.702], [10.414, 13.306, 8.124], [4.111, 9.211, 11.424], [12.331, 11.013, 7.679], [8.7, 0.548, 6.039], [14.481, 3.393, 14.772], [0.489, 12.179, 9.124], [7.201, 6.845, 6.743], [12.197, 1.538, 4.515], [0.241, 2.902, 3.244], [12.327, 5.001, 10.028], [7.034, 4.41, 12.077]], "Se": [[10.556, 2.13, 2.915], [14.872, 7.906, 3.722], [6.697, 6.3, 10.668], [12.331, 6.156, 12.084], [8.549, 13.375, 6.688], [13.046, 2.719, 10.302], [12.504, 13.277, 6.977], [8.933, 7.908, 8.007], [0.17, 1.672, 7.308], [12.275, 3.616, 0.473], [10.049, 4.492, 9.479], [13.508, 3.523, 4.594], [10.351, 11.13, 9.033], [0.826, 12.528, 6.799], [14.721, 14.212, 10.118], [13.972, 10.465, 9.346], [15.127, 4.789, 12.938], [1.818, 2.305, 10.732], [7.63, 4.573, 7.253], [14.644, 1.281, 13.676], [13.025, 5.926, 7.917], [0.694, 4.304, 1.332], [3.29, 14.794, 8.947], [2.027, 3.793, 4.565]], "Te": [[6.171, 9.664, 9.689], [7.712, 10.199, 11.953], [6.331, 13.313, 3.759], [3.365, 6.546, 13.675], [3.148, 0.138, 4.934], [10.427, 11.214, 4.083], [2.161, 9.202, 13.833], [10.959, 2.05, 14.07], [3.69, 3.637, 7.914], [8.023, 2.344, 10.907], [5.785, 0.866, 11.79], [8.273, 14.416, 0.23], [0.054, 0.577, 2.077], [4.763, 7.443, 7.569], [14.754, 10.512, 3.996], [2.177, 7.338, 3.306], [5.411, 12.195, 12.904], [2.677, 11.472, 10.416], [11.373, 6.905, 0.518], [11.928, 9.396, 5.637], [7.676, 7.536, 4.278], [13.585, 8.479, 0.425], [11.469, 14.695, 0.563], [12.019, 11.79, 1.845], [5.148, 3.638, 0.609], [1.103, 8.54, 7.467], [13.732, 14.566, 4.096], [5.503, 0.165, 0.06], [11.98, 13.358, 13.345], [7.977, 12.161, 1.81], [8.544, 0.587, 3.44], [14.939, 12.791, 0.321], [1.42, 11.503, 2.23], [13.446, 9.694, 13.073], [10.534, 0.035, 9.889], [10.294, 10.796, 14.865], [4.923, 10.173, 0.027], [8.01, 4.946, 3.486], [9.216, 8.64, 0.999], [3.054, 6.839, 10.802], [5.983, 8.319, 13.417], [6.52, 1.012, 7.311], [3.187, 13.824, 13.688], [0.447, 5.877, 7.984], [1.089, 12.038, 12.864], [8.353, 2.819, 0.028], [10.559, 7.971, 11.576], [9.439, 13.682, 11.93], [4.661, 3.672, 12.952], [3.973, 10.444, 4.744], [4.809, 6.32, 1.247], [8.521, 5.279, 13.99], [4.752, 11.73, 7.037], [10.968, 1.603, 6.842], [6.543, 13.626, 10.517], [0.387, 8.257, 11.821], [4.314, 13.535, 1.859], [5.401, 4.125, 3.911]]}}, "structure_as_vasp_had_left_it": {"cubic_cell_side_angstrom": 15.073, "positions_angstrom": {"Ge": [[2.316, 2.378, 6.14], [5.91, 3.404, 6.437], [1.186, 0.814, 9.113], [3.102, 13.764, 6.732], [14.746, 2.923, 11.701], [9.09, 6.623, 10.09], [3.292, 6.992, 5.63], [10.472, 13.248, 8.302], [4.284, 9.366, 11.416], [12.428, 11.021, 7.676], [8.687, 0.447, 6.247], [14.124, 3.476, 14.655], [0.628, 12.367, 8.91], [7.306, 6.945, 6.83], [12.057, 1.484, 4.444], [0.196, 2.867, 3.091], [12.234, 4.901, 9.469], [6.951, 4.455, 12.225]], "Se": [[10.227, 1.878, 2.963], [14.511, 7.941, 3.614], [6.78, 6.324, 10.736], [12.649, 7.167, 10.103], [8.478, 13.25, 7.047], [12.97, 2.695, 10.18], [12.445, 13.294, 6.962], [9.078, 7.935, 8.103], [0.24, 1.775, 7.16], [11.966, 3.472, 0.593], [9.941, 4.398, 9.753], [13.198, 3.543, 4.109], [10.651, 11.117, 9.3], [0.862, 12.909, 6.623], [14.737, 14.308, 10.028], [14.311, 10.446, 9.037], [14.568, 4.983, 12.86], [1.77, 2.557, 10.665], [7.706, 4.658, 7.306], [14.478, 1.405, 13.546], [12.926, 5.024, 7.193], [0.542, 4.318, 1.197], [3.357, 14.997, 8.798], [1.896, 3.958, 4.403]], "Te": [[6.415, 10.009, 9.779], [7.862, 10.173, 12.162], [6.508, 12.331, 4.276], [3.346, 6.614, 13.453], [3.344, 0.416, 4.79], [10.275, 11.108, 4.004], [2.178, 9.291, 13.659], [10.546, 2.092, 14.006], [3.715, 3.926, 7.763], [7.865, 2.264, 11.194], [5.617, 0.846, 12.136], [7.964, 14.288, 0.408], [0.045, 0.489, 1.951], [5.014, 7.931, 7.561], [14.512, 10.45, 3.958], [1.89, 7.392, 2.572], [5.474, 12.16, 13.159], [2.833, 11.649, 10.227], [11.475, 6.836, 0.671], [11.908, 9.387, 5.694], [7.774, 7.641, 4.354], [13.707, 8.385, 0.482], [11.22, 14.689, 0.422], [12.059, 11.899, 1.917], [4.896, 3.717, 0.764], [1.074, 7.783, 6.984], [13.726, 14.526, 4.082], [5.217, 14.945, 1.151], [11.974, 13.346, 13.219], [8.038, 11.903, 1.87], [8.424, 0.206, 3.68], [14.688, 12.736, 0.234], [1.227, 11.195, 1.927], [13.397, 9.543, 13.012], [10.495, 0.104, 10.004], [10.602, 10.784, 14.711], [4.963, 10.08, 0.214], [8.105, 5.072, 3.49], [9.362, 8.672, 0.936], [3.315, 6.939, 10.643], [6.023, 8.303, 13.417], [6.531, 1.104, 7.484], [3.215, 13.67, 13.991], [0.313, 5.313, 7.904], [1.255, 12.119, 12.585], [7.994, 2.76, 0.242], [10.776, 7.839, 11.705], [9.241, 13.552, 11.856], [4.519, 3.7, 12.997], [3.215, 9.271, 4.17], [4.686, 6.42, 1.403], [8.281, 5.282, 14.274], [4.554, 11.665, 6.7], [10.972, 1.612, 6.858], [6.476, 13.63, 10.687], [0.453, 8.309, 11.673], [4.318, 12.736, 2.591], [5.493, 4.24, 3.938]]}}, "notes_on_the_results": {"why_null": "Values of youngs_modulus_gpa, bulk_modulus_gpa and shear_modulus_gpa that aren't known to be sound are left out."}, "run_times": ["melt and quench on a learned NEP in LAMMPS, and an anneal on PET-MAD-S 1.6, 6 runs (100 atoms): 1,088 to 1,328 s each on 4 vCPUs (AMD EPYC).", "r²SCAN+rVV10 relaxation in our DFT code, 6 runs (100 atoms): 102 to 455 s each on 8 vCPUs (AMD EPYC).", "r²SCAN optical spectrum and HSE06 levels in our DFT code, 6 runs (100 atoms): 136 to 216 s each on 16 vCPUs (AMD EPYC, Intel Xeon)."]}